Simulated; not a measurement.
{"formula": "Rb3Sr2US6", "space_group": "C2/m", "property": "Bader charges", "method": {"name": "r²SCAN+rVV10, with Bader's analysis of the density", "program": "our DFT code", "known_error": "In our tests on over 100 crystals, our DFT code's and VASP's mean charges of an element differed by 0.01 e in the median, and by about 0.3 e at most, in perchlorates, where our DFT code's match a calculation with all the electrons."}, "notes": ["A Bader charge is not an oxidation state: in a salt it's usually smaller, and in an alloy it also counts how the atoms share the space.", "Our own script averages the atoms' charges, and gives any maximum of the density on a bond between two like atoms of a non-metal or metalloid to those atoms.", "The values leave out spin–orbit coupling.", "The remaining notes are on the crystal's structure and ground state.", "A partly filled 5f shell has several states in r²SCAN, and a calculation can end in one that is up to 0.1 eV per atom above the lowest, with another gap and another ranking of the magnetic orders.", "The ground state's moments on uranium are the spins alone, without the orbital moments that spin–orbit coupling brings. The real moments on uranium, and their order, may be quite different, or they may vanish.", "r²SCAN puts the filled 5f levels of uranium too high and the empty ones too low, so the real gap may be much wider than r²SCAN's.", "With spin–orbit coupling a gap in r²SCAN+rVV10 is usually too narrow, so it needn't be nearer the real one than the gap without.", "r²SCAN+rVV10 can choose the wrong magnetic order, or give one to a crystal that really has none."], "caution": "The crystal's structure or ground state is in some doubt; see the notes after the results.", "structure": {"cell": {"a": 7.342, "b": 12.692, "c": 7.947, "beta": 107.93}, "sites": [["Rb", "2a", 0, 0, 0], ["Rb", "4g", 0, 0.326, 0], ["Sr", "4h", 0, 0.166, 0.5], ["U", "2d", 0, 0.5, 0.5], ["S", "4i", 0.2692, 0, 0.7002], ["S", "8j", 0.2157, 0.3502, 0.698]], "relaxed_in": "r²SCAN+rVV10", "starting_structure": "a calculated one from the Alexandria database"}, "values": {"mean_charges_e": {"Rb": 0.8, "Sr": 1.53, "U": 2.21, "S": -1.28}, "mean_basin_volumes_Å3": {"Rb": 28.4, "Sr": 19.1, "U": 18.6, "S": 35.0}}, "ground_state": {"method": "r²SCAN+rVV10", "program": "our DFT code", "energy_above_hull_meV_per_atom": 0, "magnetic_order": "ferromagnetic", "kind_of_order_is_decided_in_this_method": false}, "notes_on_the_results": {"notes": ["The remaining notes are on the crystal's structure and ground state.", "The magnetic order is undecided, since the lowest states are too close to rank with confidence. The spins lie 7.3 Å or more apart and hardly couple, so they would be paramagnetic at all but the lowest temperatures."]}, "run_times": {"this_property": ["Our DFT code, r²SCAN+rVV10 single point with Bader charges (12 atoms, 144 k-points, spin-polarised): 26 s on 16 vCPUs (AMD EPYC)."]}}